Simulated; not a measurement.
{"formula": "Pd2Pt9Sb", "space_group": "P4/mmm", "property": "plasma frequency and Fermi velocity", "method": {"name": "r²SCAN", "program": "The DFT code and BoltzTraP2 26.3.1", "known_error": "In our tests on 28 metals, its plasma frequencies missed the measured ones by 13% in the median and were mostly too high, most of all in the magnets Fe and FeSn, at 1.7 and 2.6 times the measured."}, "notes": ["BoltzTraP2 interpolated the bands from 12903 irreducible k-points. The sums over the Fermi surface are at 300 K, without spin–orbit coupling. The plasma frequency is Drude's, unscreened. All electrons are taken to have one mean free path λ, which isn't calculated. Correlations that make electrons heavier are left out."], "values": {"plasma_frequency_eV": 3.67, "rms_fermi_velocity_1e5_m_per_s": 2.47, "resistivity_times_mean_free_path_1e-16_ohm_m2": 10.6, "lowest_plasma_frequency_eV": 2.75, "highest_plasma_frequency_eV": 4.05, "resistivity_times_mean_free_path_along_best_axis_1e-16_ohm_m2": 9.13, "resistivity_times_mean_free_path_along_worst_axis_1e-16_ohm_m2": 16.0}, "structure": {"cell": {"a": 3.995, "c": 11.739}, "sites": [["Pd", "2g", 0, 0, 0.3378], ["Pt", "1c", 0.5, 0.5, 0], ["Pt", "2e", 0, 0.5, 0.5], ["Pt", "2h", 0.5, 0.5, 0.3359], ["Pt", "4i", 0, 0.5, 0.1706], ["Sb", "1a", 0, 0, 0]], "relaxed_in": "r²SCAN", "starting_structure": "a calculated one from the Alexandria database"}, "ground_state": {"method": "r²SCAN", "program": "dft", "energy_above_hull_meV_per_atom": 52, "magnetic_order": "none"}, "notes_on_the_results": {"notes": ["The plasma frequency is 4.05 eV in the ab plane and 2.75 along c, with a root mean square of 3.67. On their own k-mesh, these sums have 1.32 states per eV and atom at the Fermi level.", "The resistivity times λ is 9.13 × 10⁻¹⁶ Ω m² in the ab plane and 16.0 along c, with a harmonic mean of 10.6."]}, "run_times": {"this_property": ["r²SCAN single point with band energies (12 atoms, 256 k-points, bands at 50 k-points): 31 s on 4 vCPUs (Intel Xeon).", "r²SCAN single point with band energies, 34 runs (12 atoms, 256 k-points): from 8 s (bands at 126 k-points) to 38 s (bands at 807 k-points) on 16 vCPUs, summing to 14 min.", "BoltzTraP2, band interpolation and Boltzmann transport, 5 runs (12 atoms, 12 bands): from 6 s (288 irreducible k-points) to 25 s (1,734 irreducible k-points) on 4 vCPUs (Intel Xeon), summing to 56 s.", "BoltzTraP2, band interpolation and Boltzmann transport, 2 runs (12 atoms, 12 bands): 2.0 min (4,760 irreducible k-points) and 18 min (12,903 irreducible k-points) on 32 vCPUs.", "Together these used 14 vCPU-hours."]}}